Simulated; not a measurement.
{"title": "CH₃* → CH₂* + H*, at two bonded surface atoms (In–CH₃ and P–H) on InP(110)", "sort": "decomposition of an adsorbed fragment", "process": "epitaxy on InP from the vapour, or its doping, pretreatment or contamination", "equation": "CH₃* → CH₂* + H*", "surface": "InP(110): unreconstructed, and the face of cleavage rather than the usual one of growth. It is clean but for the reacting site. The site is two bonded surface atoms (In and P), of which the first bears CH₃ and the second H. In the equation, * marks a group on the surface.", "series": [{"series": "decomposition of an adsorbed fragment, as the reaction changes (crystal: InP; face: (110); cover of the other sites: none; site: two bonded surface atoms; other atom's group: H)", "what_changes": "the reaction", "here": "CH₃* → CH₂* + H*, at two bonded surface atoms (In–CH₃ and P–H)"}, {"series": "decomposition of an adsorbed fragment, as the crystal changes (reaction: CH₃* → CH₂* + H*; face: (110); cover of the other sites: none; site: two bonded surface atoms; other atom's group: H)", "what_changes": "the crystal", "here": "InP, at two bonded surface atoms (In–CH₃ and P–H)"}], "method": {"slab": "The slab has 5 atomic layers, and was built at the bulk's r²SCAN+rVV10 lattice constants. Its lowest layer is held, as is the underside's ending of H. The top's reconstruction and cover were chosen, and weren't tested against others. For this record DFT relaxed all but the 24 held atoms of the slab's 77 (In₃₀P₃₀CH₁₆), in a periodic cell of 12.49 by 11.77 Å at 90° (1.47 nm²) that is 25 Å high.", "dft": "Plane-wave PAW DFT in our DFT code, with a cutoff of 510 eV (around which the plane waves fade out), a 2×2 mesh of k-points shifted from Γ by 0.5 and 0.5 of a step, Gaussian smearing of 0.02 eV and a dipole correction. Structures were converged on r²SCAN+rVV10's own forces, to 0.03 eV/Å unless a doubt says otherwise, by our optimiser, in which a learned potential only chooses the next point. Each energy is then a single point with a search for lower electronic states, magnetic ones included. The values in HSE06-D3(BJ), rev-vdW-DF2, RPBE and ωB97M-V are such single points on r²SCAN+rVV10's structures, and not those methods' own minima or saddles. RPBE has no dispersion term, so can put a state that dispersion binds, as it does a large adsorbed molecule, far too high.", "search": "Paths were searched with the potential PET-MAD (PET-MAD-S 1.6, learned from r²SCAN without spin), with D3(BJ) added. From 14 choices of reacting atoms it relaxed 100 poses with the bonds half made, tried to climb from 16 of them to saddles, and drove the bonds from 10 other starts, and found 11 paths, repeats included. The choices were of these sorts: the group's H moves to a surface P atom that is bonded to its site, and its C atom bonds to a surface P atom that is bonded to its site; the group's H moves to a surface P atom that is bonded to its site, and its C atom bonds to a surface In atom that is two bonds from its site; the group's H moves to a surface In atom that is two bonds from its site, and its C atom bonds to a surface P atom that is bonded to its site; the group's H moves to a surface In atom that is two bonds from its site, and its C atom bonds to a surface In atom that is two bonds from its site; the group's H moves to a surface P atom that is three or more bonds from its site, and its C atom bonds to a surface P atom that is bonded to its site; the group's H moves to a surface P atom that is three or more bonds from its site, and its C atom bonds to a surface In atom that is two bonds from its site. 4 of the lowest paths were then tried in DFT. The record gives one that runs downhill from the gas if there is one, and otherwise the lowest, preferring those without side reactions. Each saddle has a negative curvature in DFT, and was followed down on both sides. A lower path, or another reaction altogether, may exist.", "zero_point_terms": "They are harmonic, from the vibrations of 14 atoms at and around the reacting bonds, with all the others held. Each is for r²SCAN+rVV10's own states, and needn't suit a method whose value is between others.", "warnings": "The optimiser's points go through the program's interface for dynamics, which can warn of a trajectory's energy whenever the search jumps to an unrelated structure. A real change of electronic state at a given structure shows against its single point, and is then listed as a doubt."}, "known_errors": ["This sort of step missed our check against measurements. Against a barrier that we estimated from the measured lifetime of SiH₃ on Si(001) and an assumed prefactor, with zero-point terms added and the lowest of our mechanisms, r²SCAN+rVV10 was 0.34 eV too low (36% of its size). On the same structures the error was 0.34 eV (37%) in HSE06-D3(BJ), 0.53 eV (56%) in rev-vdW-DF2, 0.40 eV (43%) in RPBE.", "In 94 random steps of this kind, a second search with two to four times the tries found a path more than 0.1 eV lower, or one with no barrier, in 6, where barriers averaged 1.0 eV. Six slower ones hadn't ended, and neither search can find a mechanism that wasn't among its routes.", "On our structures, mostly of non-metals, VASP's single points repeated 133 of r²SCAN+rVV10's barriers to 0.008 eV on average (1% of their mean size), and 159 reaction energies to 0.012 eV (1%). A finer k-mesh moved such values by under 0.01 eV on average (under 1%), and by 0.17 eV at most.", "Energies are electronic ones, extrapolated to no smearing, with no zero-point, thermal or entropy terms and no spin–orbit coupling. They hold for this slab and coverage, and the slab's size wasn't varied for this case."], "reacting_bonds": {"site_and_mechanism": "the group's H moves to a surface P atom that is three or more bonds from its site, and its C atom bonds to a surface In atom that is two bonds from its site", "bonds_to_form": ["H75–P10", "C74–In7"], "bonds_to_break": ["C74–H75"]}, "outcome": "One saddle was found on the path.", "values": [{"quantity": "barrier", "definition": "The energy of the saddle less that of the surface before the step.", "eV": {"r²SCAN+rVV10": 2.88, "HSE06-D3(BJ)": 3.05, "rev-vdW-DF2": 2.71, "RPBE": 2.88, "ωB97M-V": 3.31}, "agreement": "The slab's 4 methods with dispersion span 0.60 eV, or 21% of r²SCAN+rVV10's value.", "zero_point_term_to_add_eV": {"r²SCAN+rVV10": -0.2}}, {"quantity": "reverse barrier", "definition": "The energy of the saddle less that of the path's end.", "eV": {"r²SCAN+rVV10": 0.92, "HSE06-D3(BJ)": 0.99, "rev-vdW-DF2": 0.88, "RPBE": 0.92, "ωB97M-V": 1.19}, "agreement": "The slab's 4 methods with dispersion span 0.31 eV, or 34% of r²SCAN+rVV10's value.", "zero_point_term_to_add_eV": {"r²SCAN+rVV10": -0.1}}, {"quantity": "reaction energy", "definition": "The energy of the path's end less that of the surface before the step. It's negative where the step releases energy. The product is the minimum in which this path ends, and may not be the lowest.", "eV": {"r²SCAN+rVV10": 1.97, "HSE06-D3(BJ)": 2.06, "rev-vdW-DF2": 1.83, "RPBE": 1.95, "ωB97M-V": 2.12}, "agreement": "The slab's 4 methods with dispersion agree on the sign, and span 0.29 eV, or 15% of r²SCAN+rVV10's value. RPBE, without dispersion, has the same sign as r²SCAN+rVV10.", "zero_point_term_to_add_eV": {"r²SCAN+rVV10": -0.1}}, {"quantity": "reaction energy to the lowest product found"}], "rate_constants": {"about": "log₁₀ of rates in s⁻¹ over one saddle at one site, by harmonic transition-state theory. Each takes its method's energies, and r²SCAN+rVV10's quantum vibrations of the atoms that the zero-point terms cover, with those under 50 cm⁻¹ raised to that. The spread is that of the methods with dispersion. It isn't the whole error, since tunnelling, other paths, anharmonic motion and the other atoms' entropy are left out. None is given where a barrier is too low for the theory, or from a molecule that the method binds by under 3kT. They haven't been checked against measurements, and aren't rates of growth or etching.", "tables": [{"of": "From the surface before the step over the saddle.", "rates": [{"celsius": 400, "log10_per_second": {"r²SCAN+rVV10": -8.0, "HSE06-D3(BJ)": -9.2, "rev-vdW-DF2": -6.6, "RPBE": -7.9, "ωB97M-V": -11.1}, "spread_in_decades": 4.5}, {"celsius": 550, "log10_per_second": {"r²SCAN+rVV10": -4.2, "HSE06-D3(BJ)": -5.2, "rev-vdW-DF2": -3.2, "RPBE": -4.2, "ωB97M-V": -6.8}, "spread_in_decades": 3.6}, {"celsius": 700, "log10_per_second": {"r²SCAN+rVV10": -1.7, "HSE06-D3(BJ)": -2.5, "rev-vdW-DF2": -0.7, "RPBE": -1.6, "ωB97M-V": -3.8}, "spread_in_decades": 3.1}]}, {"of": "Backwards from the path's end over the saddle.", "rates": [{"celsius": 400, "log10_per_second": {"r²SCAN+rVV10": 6.6, "HSE06-D3(BJ)": 6.1, "rev-vdW-DF2": 6.9, "RPBE": 6.5, "ωB97M-V": 4.5}, "spread_in_decades": 2.4}, {"celsius": 550, "log10_per_second": {"r²SCAN+rVV10": 7.7, "HSE06-D3(BJ)": 7.3, "rev-vdW-DF2": 8.0, "RPBE": 7.7, "ωB97M-V": 6.1}, "spread_in_decades": 1.9}, {"celsius": 700, "log10_per_second": {"r²SCAN+rVV10": 8.6, "HSE06-D3(BJ)": 8.2, "rev-vdW-DF2": 8.7, "RPBE": 8.5, "ωB97M-V": 7.1}, "spread_in_decades": 1.6}]}]}, "states": {"about": "All of these are r²SCAN+rVV10's, unless a key names another method. An atom's number is its place in the cell, and a bonded neighbour is any atom within about 1.3 times the sum of the covalent radii, which at a saddle can be a mere contact. Energies count from the surface before the step, with any arriving gas far away. An imaginary wavenumber is from DFT's curvature along a direction that the optimiser's model gave, so its size is a lower limit. Stiff vibrations are the harmonic ones above 1300 cm⁻¹, of the atoms around the reacting bonds alone. A slab's gap and edges are those of the whole thin slab at its k-points, surface states and underside included, so they aren't the material's own. Those points omit Γ, so they can overstate even the slab's gap, and serve only to compare states. The dipole is the whole cell's, and is positive where its positive end is on top.", "in_order": [{"state": "the surface before the step", "is": "a minimum", "energy_eV": 0.0, "lengths_Å": {"H75–P10": 3.15, "C74–In7": 5.17, "C74–H75": 1.09}, "stiff_vibrations_per_cm": [1444, 1449, 2390, 3033, 3129, 3132], "bonded_neighbours_Å": {"In7": "P6 2.47, P19 2.49, P4 2.53", "P10": "In1 2.50, In2 2.51, In22 2.57", "C74": "H75 1.09, H77 1.09, H76 1.09, In8 2.16", "H75": "C74 1.09"}, "bader_charges_e": {"In7": 0.88, "P10": -0.82, "C74": -0.37, "H75": 0.01}, "gap_eV": {"r²SCAN+rVV10": 2.01, "HSE06-D3(BJ)": 2.43}, "band_edges_from_the_vacuum_eV": {"r²SCAN+rVV10": {"highest_filled": -5.5, "lowest_empty": -3.49}, "HSE06-D3(BJ)": {"highest_filled": -5.73, "lowest_empty": -3.29}}, "dipole_e_Å": 0.06}, {"state": "the path's start", "is": "a minimum", "energy_eV": 0.0, "lengths_Å": {"H75–P10": 3.13, "C74–In7": 5.17, "C74–H75": 1.09}}, {"state": "the saddle", "is": "a saddle", "energy_eV": 2.88, "lengths_Å": {"H75–P10": 1.62, "C74–In7": 2.68, "C74–H75": 1.68}, "angles_deg": {"C74–H75–P10": 163, "H75–C74–In7": 87}, "imaginary_wavenumber_per_cm": 1012, "stiff_vibrations_per_cm": [1414, 2398, 2929, 3019], "bonded_neighbours_Å": {"In7": "P19 2.53, P4 2.55, P6 2.65, C74 2.68", "P10": "H75 1.62, In1 2.53, In2 2.55, In22 2.59", "C74": "H77 1.10, H76 1.10, In8 2.24, In7 2.68", "H75": "P10 1.62"}, "bader_charges_e": {"In7": 0.98, "P10": -0.73, "C74": -0.69, "H75": 0.11}, "gap_eV": {"r²SCAN+rVV10": 1.83, "HSE06-D3(BJ)": 2.27}, "dipole_e_Å": 0.14}, {"state": "the path's end", "is": "a minimum", "energy_eV": 1.97, "lengths_Å": {"H75–P10": 1.41, "C74–In7": 2.27, "C74–H75": 2.95}, "stiff_vibrations_per_cm": [1360, 2394, 2426, 3012, 3097], "bonded_neighbours_Å": {"In7": "C74 2.27, P4 2.58, P19 2.61, P6 2.67", "P10": "H75 1.41, In1 2.55, In2 2.55, In22 2.64", "C74": "H77 1.09, H76 1.10, In8 2.27, In7 2.27", "H75": "P10 1.41"}, "bader_charges_e": {"In7": 1.02, "P10": -0.17, "C74": -0.66, "H75": -0.48}, "gap_eV": {"r²SCAN+rVV10": 1.81, "HSE06-D3(BJ)": 2.25}, "dipole_e_Å": 0.17}]}, "structures": {"about": "Positions in Å of the reacting groups and the atoms that hold them, with the vacuum along +z. The slab is periodic in its plane, so two bonded atoms may be printed a cell apart. The minima and saddles are r²SCAN+rVV10's.", "the path's start": "In1 0.00 11.26 15.30; In2 4.17 11.26 15.33; P4 2.13 4.45 15.61; P6 -2.10 4.10 15.99; In7 -0.17 5.46 15.29; In8 4.39 5.86 15.92; P10 2.08 10.04 15.97; P19 0.00 7.31 13.63; In22 2.14 8.73 13.76; C74 4.11 7.04 17.72; H75 3.20 7.64 17.63; H76 4.03 6.37 18.57; H77 4.96 7.70 17.85", "the saddle": "In1 -0.14 11.17 15.29; In2 4.23 11.14 15.31; P4 2.14 4.18 15.45; P6 -1.89 4.43 16.08; In7 0.27 5.90 15.66; In8 3.98 5.97 15.87; P10 2.03 9.93 15.72; P19 0.02 7.32 13.58; In22 2.12 8.73 13.43; C74 2.33 6.95 17.03; H75 1.94 8.42 16.31; H76 1.96 6.12 17.65; H77 2.58 7.71 17.78", "the path's end": "In1 -0.25 11.38 15.25; In2 4.41 11.38 15.25; P4 2.08 3.96 15.40; P6 -1.91 4.36 16.09; In7 0.33 5.79 15.90; In8 3.83 5.80 15.90; P10 2.08 10.39 15.53; P19 0.04 7.23 13.74; In22 2.08 8.69 13.51; C74 2.08 6.59 17.10; H75 2.08 9.51 16.63; H76 2.08 6.02 18.04; H77 2.08 7.65 17.38"}, "run_times": ["relaxations with the learned potential PET-MAD and D3(BJ) (77 atoms): 29 s on 8 vCPUs (AMD EPYC).", "search for the step's paths with the learned potential PET-MAD and D3(BJ) (77 atoms): 1,515 s on 16 vCPUs (Intel Xeon).", "r²SCAN+rVV10 relaxation in our DFT code, with the learned potential PET-MAD choosing the steps, 3 runs (77 atoms): 53 to 315 s each on 16 vCPUs (AMD EPYC, Intel Xeon).", "r²SCAN+rVV10 single point in our DFT code, with a search for lower electronic states, 6 runs (77 atoms): 98 to 172 s each on 16 vCPUs (AMD EPYC, Intel Xeon).", "r²SCAN+rVV10 search for saddles and their ends in our DFT code, with the learned potential PET-MAD choosing the steps (77 atoms): 1,282 s on 16 vCPUs (AMD EPYC).", "rev-vdW-DF2 single point in our DFT code, with a search for lower electronic states, 2 runs (77 atoms): 71 to 152 s each on 16 vCPUs (AMD EPYC, Intel Xeon).", "RPBE single point in our DFT code, with a search for lower electronic states, 2 runs (77 atoms): 50 to 114 s each on 16 vCPUs (AMD EPYC).", "HSE06-D3(BJ) single point in our DFT code, with a search for lower electronic states, 2 runs (77 atoms): 21 to 26 s each on one H100.", "ωB97M-V single point in our DFT code, with a search for lower electronic states, 2 runs (77 atoms): 62 to 68 s each on one H100.", "rev-vdW-DF2 single points on 2 structures in our DFT code, with a search for lower electronic states (77 atoms): 132 s on 16 vCPUs (AMD EPYC).", "RPBE single points on 2 structures in our DFT code, with a search for lower electronic states (77 atoms): 122 s on 16 vCPUs (AMD EPYC).", "HSE06-D3(BJ) single points on 2 structures in our DFT code, with a search for lower electronic states (77 atoms): 53 s on one H100.", "ωB97M-V single points on 2 structures in our DFT code, with a search for lower electronic states (77 atoms): 116 s on one H100.", "r²SCAN+rVV10 force constants by finite differences in our DFT code, 3 runs (77 atoms): 932 to 1,706 s each on 16 vCPUs (AMD EPYC, Intel Xeon).", "search for the lowest product with the learned potential PET-MAD and D3(BJ) (77 atoms): 335 s on 16 vCPUs (AMD EPYC)."]}